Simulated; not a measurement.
{"formula": "Ba2Sr8Ir", "space_group": "C2/m", "property": "Mössbauer parameters", "of": {"nucleus": "193Ir"}, "method": {"name": "r²SCAN", "program": "our DFT code", "known_error": "In our tests its isomer shifts missed 7 measured ones by 0.12 mm/s on average, of a range of 2.5, but none was in an alloy."}, "notes": ["The parameters are for atoms at rest. They are calculated with harder PAW data than usual. Velocities are for the γ ray of 73 keV. The splitting has the sign of eQVzz, for the ground level's tabulated quadrupole moment Q of +751 mb (Stone, IAEA, INDC(NDS)-0833, 2021).", "The hyperfine field rests on the calculated magnetic order, leaves out its orbital and dipolar parts, which can be as large, and isn't given as a value. It has hardly been tested at this nucleus, and may be several times off.", "The isomer shift is against Ir metal, from the density at the nucleus by a straight line that is fitted to the measured shifts of 7 sites. So few sites make the known error itself unsure, and five of them are complex ions, which we calculated in salts of our own choice. We have compared this nucleus's splitting with measurement in only one oxide, where they agreed.", "Spin–orbit coupling is left out, which can move the gradients at and beside Ir. In our tests it moved some heavy elements' by next to nothing, and Bi's in Bi₂Se₃ by over half.", "In our repeats, our DFT code's and VASP's largest splittings of this nucleus differed by over a quarter in 8 of 34 crystals.", "A range runs over a site's atoms, which the magnetic state makes differ.", "The remaining notes are on the crystal's structure and ground state.", "r²SCAN can give a metal moments that are too large, or that the real one lacks, and can choose the wrong order."], "caution": "Some of these results are doubtful; see the notes after them.", "structure": {"cell": {"a": 20.882, "b": 8.373, "c": 7.337, "beta": 109.89}, "sites": [["Ba", "4i", 0.1303, 0, 0.9264], ["Sr", "4i", 0.2499, 0, 0.5623], ["Sr", "4i", 0.3574, 0, 0.1593], ["Sr", "8j", 0.0556, 0.2483, 0.296], ["Ir", "2a", 0, 0, 0]], "relaxed_in": "r²SCAN", "starting_structure": "a calculated one from the Alexandria database"}, "values": {"sites": {"Ir": {"isomer_shift_mm_per_s": 3.16, "contact_hyperfine_field_T": null}}}, "ground_state": {"method": "r²SCAN", "program": "our DFT code", "energy_above_hull_meV_per_atom": 46, "magnetic_order": "ferromagnetic", "kind_of_order_is_decided_in_this_method": false}, "notes_on_the_results": {"notes": ["The run for the nuclei lost most of the crystal's weak moments, so its values aren't those of the magnetic state.", "At Ir the calculation gives a contact hyperfine field of zero.", "By Löwdin's projections, Ir's d orbitals hold 8.34 electrons, and dxy + dx²−y² − (dxz + dyz)/2 − dz² is +0.06, with z along the axis of Vzz. These counts move charge from anions to cations, so they compare only between sites with like neighbours, and to about 0.03 electron. A positive imbalance makes Vzz more positive, but uneven p orbitals, which aren't counted, often outweigh it.", "The remaining notes are on the crystal's structure and ground state.", "The magnetic order is undecided, since a rougher run with opposed spins, which are slight within the atomic spheres, ended near or below parallel spins and wasn't followed up.", "In its magnetic order, a distortion shifts atoms by up to 0.02 Å, which is averaged out in the structure that is given."]}, "run_times": {"this_property": ["Our DFT code, r²SCAN single point with electric field gradients (22 atoms, 192 k-points, spin-polarised, 800 eV cutoff): 55 min on 32 vCPUs (AMD EPYC).", "Our DFT code, r²SCAN single point with electric field gradients (22 atoms, 72 k-points, spin-polarised, 800 eV cutoff): 33 min on 16 vCPUs (AMD EPYC).", "Our DFT code, r²SCAN single point, 2 runs (22 atoms, 72 k-points, spin-polarised): 14 to 39 min each on 16 vCPUs (AMD EPYC).", "Our DFT code, r²SCAN single point, with its SCF unconverged (22 atoms, 72 k-points, spin-polarised): 8.1 min on 16 vCPUs (AMD EPYC).", "Together these used 54 vCPU-hours."]}}